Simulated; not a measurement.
{"formula": "RbCuMnBr6", "space_group": "C2", "property": "magnetic ordering temperature, exchange couplings and magnons", "method": {"name": "r²SCAN+U+rVV10 (U = 3 eV on Cu and 1.7 eV on Mn) fit to collinear orders' energies, with a classical Monte Carlo", "program": "The DFT code and UppASD 6.0.2", "known_error": "On oxides and fluorides with a U it was mostly too low, and came within a quarter of the measured ordering temperature for 7 of 9 in our first test but only 1 of 11 in a second, where it gave 0.1 to 2 times the measured one, and it was far too high for a ferromagnetic iodide."}, "notes": ["These values belong to the calculated collinear order, which may well not be the real one, and another order would have others.", "The couplings are from the energies of collinear orders, with the relaxed crystal held. 17 runs were made, in cells of up to 18 atoms. The k-meshes have 32 to 64 points.", "Without a U, this fit gave KCuF₃ five times its measured temperature, so with spins on Cu its temperatures may be far too high.", "The model leaves out anisotropy, which can hold a collinear order against a small gain.", "The Curie–Weiss temperature is much rougher than an ordering temperature, and can have the wrong sign where couplings compete.", "A coupling's neighbours are the number of such pairs that an atom of its first site has, on average.", "With a U the couplings and magnons may still be too strong. Classical spins order too low, which can hide that in the temperature.", "The remaining notes are on the crystal's structure and ground state.", "In our tests on five chlorides and bromides, the gap in r²SCAN with a U was up to 1.5 eV too narrow.", "r²SCAN+U+rVV10 can choose the wrong magnetic order, or give one to a crystal that really has none.", "Where Cu is beyond divalent, the gap and the moments can be false: r²SCAN with a U gave both to LaCuO₃, whose films are paramagnetic metals (Wang et al., arXiv:2504.07369, 2025)."], "caution": "Some of these results are doubtful; see the notes after them.", "structure": {"cell": {"a": 7.206, "b": 10.79, "c": 7.543, "beta": 96.69}, "sites": [["Rb", "2a", 0, 0, 0], ["Cu", "2b", 0, 0.6937, 0.5], ["Mn", "2b", 0, 0.3495, 0.5], ["Br", "4c", 0.1195, 0.5253, 0.7002], ["Br", "4c", 0.1687, 0.2034, 0.7099], ["Br", "4c", 0.1831, 0.841, 0.6837]], "relaxed_in": "r²SCAN+U+rVV10 (U = 3 eV on Cu and 1.7 eV on Mn)", "starting_structure": "a calculated one from the Alexandria database"}, "values": {"curie_temperature_K": null, "mean_field_temperature_K": null, "curie_weiss_temperature_K": 35, "model_keeps_the_order": false, "magnon_bandwidth_meV": null, "mean_spins_with_what_they_induce_μB": {"Cu": 1.0, "Mn": 4.0}, "chief_couplings": [{"pair": "Cu–Mn", "distance_Å": 3.71, "neighbours": 1, "J_meV": 17.2}, {"pair": "Cu–Mn", "distance_Å": 3.98, "neighbours": 2, "J_meV": -0.33}, {"pair": "Cu–Mn", "distance_Å": 7.08, "neighbours": 1, "J_meV": 1.5}, {"pair": "Mn–Mn", "distance_Å": 6.49, "neighbours": 4, "J_meV": 0.4}, {"pair": "Mn–Mn", "distance_Å": 7.21, "neighbours": 2, "J_meV": -0.5}]}, "ground_state": {"method": "r²SCAN+U+rVV10", "program": "dft", "energy_above_hull_meV_per_atom": 85, "magnetic_order": "ferromagnetic", "kind_of_order_is_decided_in_this_method": false}, "notes_on_the_results": {"notes": ["They are fitted to E = −Σ J e·e over pairs of unit vectors, so a positive J favours parallel spins. There are 8 couplings, out to 7.5 Å, which take in those of longer bonds. Of the couplings, 3 are too small to tell from none, and taken as none. The fit has no separate term for one bond within that reach, at 7.54 Å, so its coupling is either missing or taken in by others. The fit misses the energies by 0.07 meV per spin, where those energies span 20 meV per spin.", "All of one atom's couplings add up to: Cu +18.0, Mn +18.5 meV.", "Cooled in UppASD, the model ends in a spiral or canted state, 0.46 meV per spin below this order. That gain is 4.8% of the cooled state's energy. In that state the Mn–Mn pairs at 6.49 Å that are parallel in this order have a mean cosine of 0.00, and the Mn–Mn pairs at 7.21 Å that are parallel in this order have a mean cosine of −1.00.", "In a classical Monte Carlo (UppASD) the cooled state orders at 6.2 K, against 74 K in mean field. Since that state isn't the collinear order that was calculated, neither of its temperatures is given as a value. In one direction its order has next to no stiffness, since its layers or chains are hardly coupled or since couplings cancel, and a lone layer or chain of such spins never quite orders. So the Monte Carlo's figure is only an estimate: the temperature at which the order spreads across the finite sample that was simulated, or across one of its layers. Whether and where the real crystal orders would depend on its anisotropy and on quantum fluctuations, which are left out.", "With the same couplings, quantum spins that all had one S would have mean-field and Curie–Weiss temperatures (S + 1)/S times as large as these classical ones. But the model's moments differ in size, and if the real spins do too, no such factor holds.", "The remaining notes are on the crystal's structure and ground state.", "The crystal's relaxation began in space group P1 with 9 atoms in the primitive cell, and ended within 0.03 Å of the higher symmetry of space group C2.", "Started from a learned potential's guess instead, DFT relaxes the crystal into another form, with space group P1 and 28.95 Å³ per atom, which is 7 meV per atom lower, and which the energy above the hull doesn't count.", "The magnetic order is undecided, since the lowest states are too close to rank with confidence."]}, "run_times": {"this_property": ["r²SCAN+U+rVV10 single point, 17 runs (spin-polarised): from 9 s to 34 s (both of those: 18 atoms, 36 k-points) on 16 vCPUs, summing to 5.8 min.", "UppASD, classical Heisenberg Monte Carlo temperature scan with the model's ground state (2 spins and 7 couplings per cell, supercells of some thousands of spins): 2.4 min on 16 vCPUs (AMD EPYC).", "Together these used 2.2 vCPU-hours."]}}